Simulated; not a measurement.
{"formula": "BiGa2Al(BO3)4", "space_group": "C2", "property": "band gap under pressure", "method": {"name": "r²SCAN, from cells of slightly less and more volume with the shape and atoms relaxed, at 0 K", "program": "dft", "known_error": "In our tests of r²SCAN on nine mostly stiff crystals without moments, the gap's dE/d ln V was on average 1.0 eV from the measured one and its dE/dP 7 meV per GPa, though a soft crystal's error per GPa can be many times that."}, "notes": ["The slopes leave out spin–orbit coupling, which can change them.", "The remaining notes are on the crystal's structure and ground state.", "With spin–orbit coupling a gap in r²SCAN is usually too narrow, so it needn't be nearer the real one than the gap without."], "values": {"gap_slope_with_pressure_meV_per_GPa": 26.7, "gap_slope_with_log_volume_eV": -4.93, "least_direct_gap_slope_with_log_volume_eV": -4.64, "hydrostatic_bulk_modulus_GPa": 185}, "structure": {"cell": {"a": 7.351, "b": 9.45, "c": 6.007, "beta": 113.42}, "sites": [["Bi", "2a", 0, -0.0005, 0], ["Ga", "4c", 0.2248, 0.2219, 0.5557], ["Al", "2a", 0, 0.554, 0], ["B", "2b", 0, 0.4998, 0.5], ["B", "2b", 0, 0.9442, 0.5], ["B", "4c", 0.222, 0.2776, 0.0556], ["O", "2b", 0, 0.0896, 0.5], ["O", "2b", 0, 0.3535, 0.5], ["O", "4c", 0.0672, 0.5717, 0.3461], ["O", "4c", 0.0919, 0.8763, 0.3731], ["O", "4c", 0.1719, 0.2013, 0.2169], ["O", "4c", 0.1975, 0.421, 0.0286], ["O", "4c", 0.1999, 0.7031, 0.0842]], "relaxed_in": "r²SCAN", "starting_structure": "a calculated one from the Materials Project"}, "ground_state": {"method": "r²SCAN", "program": "dft", "energy_above_hull_meV_per_atom": 8, "band_gap_eV": 4.57, "band_gap_with_spin_orbit_eV": 3.55, "magnetic_order": "none"}, "notes_on_the_results": {"notes": ["With 2% less and more volume (steps of 0.02 in ln V), and the shape and atoms relaxed, the pressure changes by +3.85 and −3.54 GPa, which is a bulk modulus of 185 GPa. Each 1% of volume changes a by 0.40%, b by 0.19% and c by 0.28%, and the angles too.", "The r²SCAN gap changes by +94 meV when squeezed and by −103 meV when stretched, so dE/d ln V is −4.93 eV and dE/dP is 26.7 meV per GPa.", "The least direct gap changes by +88 meV when squeezed and by −97 meV when stretched, so its dE/d ln V is −4.64 eV and its dE/dP is 25.1 meV per GPa.", "The remaining notes are on the crystal's structure and ground state.", "Without spin–orbit coupling, a wide gap in r²SCAN of an oxide of Bi is typically within about 10% of the measured edge of absorption."]}, "run_times": {"this_property": ["r²SCAN relaxation in a fixed cell, 7 runs (20 atoms, 200 k-points): from 21 s (2 steps) to 34 s (5 steps) on 16 vCPUs (AMD EPYC), summing to 3.1 min.", "r²SCAN single point with band energies, 3 runs (20 atoms, bands at 56 k-points): from 8 s (48 k-points) to 10 s (45 k-points) on 16 vCPUs (AMD EPYC), summing to 26 s.", "Together these used 56 vCPU-minutes."]}}